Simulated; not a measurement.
{"formula": "KPbScCl6", "space_group": "P-31c", "property": "spin–orbit splittings at the band edges", "method": {"name": "r²SCAN with spin–orbit coupling", "program": "dft", "known_error": "In our tests on 11 semiconductors with no atom heavier than tellurium, r²SCAN's split-off energies were typically 5% under the measured ones (in Carrier and Wei, arXiv:cond-mat/0403409), while its gaps are usually too narrow, and its spin splittings have had only one test against measurement (Sakano et al., arXiv:1205.3005)."}, "notes": ["The bands, and so the gap, were made self-consistent with spin–orbit coupling, with no atom moved.", "The crystal has an inversion, which with time reversal keeps every level twofold, so no band's spins are split.", "Coordinates of k are in the reciprocal axes of the conventional cell.", "The remaining notes are on the crystal's structure and ground state.", "The gap of a halide in r²SCAN+rVV10 is typically 25 to 35% too narrow, by our tests.", "With spin–orbit coupling a gap in r²SCAN+rVV10 is usually too narrow, so it needn't be nearer the real one than the gap without."], "structure": {"cell": {"a": 7.09, "c": 12.414}, "sites": [["K", "2b", 0, 0, 0], ["Pb", "2c", "1/3", "2/3", 0.25], ["Sc", "2d", "2/3", "1/3", 0.25], ["Cl", "12i", 0.041, 0.3862, 0.6331]], "relaxed_in": "r²SCAN+rVV10", "starting_structure": "a calculated one from the Alexandria database"}, "values": {"r²SCAN_gap_without_the_coupling_eV": 4.07, "r²SCAN_gap_with_the_coupling_eV": 3.89, "valence_top_at": "near k = (0.37, −0.17, 0.08)", "conduction_bottom_at": "near k = (0.17, 0.17, 0.5)", "valence_spin_splitting_meV": 0, "valence_spin_splitting_coefficient_α_eV_Å": 0, "conduction_spin_splitting_meV": 0, "conduction_spin_splitting_coefficient_α_eV_Å": 0}, "ground_state": {"method": "r²SCAN+rVV10", "program": "dft", "energy_above_hull_meV_per_atom": 28, "magnetic_order": "none"}, "notes_on_the_results": {"notes": ["Without the coupling, neither edge is a threefold level that lies clear of the other bands, so no split-off energy is given."]}, "run_times": {"this_property": ["r²SCAN single point, 2 runs (18 atoms): 9 s (32 k-points) and 13 s (75 k-points) on 4 vCPUs (Intel Xeon).", "r²SCAN single point with band energies, 2 runs (18 atoms, 32 k-points): 8 s (bands at 26 k-points) and 8 s (bands at 25 k-points) on 16 vCPUs.", "r²SCAN+SOC single point with band energies (18 atoms, 32 k-points, with a search for the band edges over many further k-points): 23 s on 16 vCPUs (Intel Xeon).", "Together these used 12 vCPU-minutes."]}}